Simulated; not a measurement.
{"formula": "LiAgBr4", "space_group": "C2/c", "property": "refractive index and optical absorption", "method": {"name": "r²SCAN+rVV10 by independent particles, moved to HSE06's gap, without excitons, local fields, phonons or spin–orbit coupling", "program": "dft", "known_error": "In our tests on 54 crystals with direct gaps over 1.2 eV, it missed the refractive index measured below the gap by 3% on average, while Abbe numbers were about a quarter too high, and absorption near the edge was often only half the measured."}, "notes": ["Local fields would lower the index and the absorption most for light polarised perpendicular to its layers. In our tests on four layered semiconductors, that index less the one within the layers was 0.2 to 0.6 too high, so a large birefringence may be half the real one, and a small one many times too small or of the wrong sign.", "The onsets share the error of HSE06's gap. In our tests on 80 compounds of Cu or Ag, HSE06 missed the measured gap by 0.35 eV on average, and was usually too narrow.", "Coordinates of k are in the reciprocal axes of the conventional cell."], "caution": "Some of these results are doubtful; see the notes after them.", "values": {"refractive_index_at_long_wavelengths": 2.76, "electronic_permittivity": 8.01, "refractive_index_at_589_nm": 2.18, "refractive_index_at_589_nm_by_polarisation": {"at 6° from a": 1.92, "along b": 3.01, "nearly perpendicular to the ab plane": 1.6}, "birefringence_at_long_wavelengths": 1.436, "birefringence_at_589_nm": 1.406, "abbe_number": null, "onset_of_direct_absorption_at_1_per_μm_eV": 1.37, "onset_above_band_gap_eV": 0.23, "onset_of_direct_absorption_at_10_per_μm_eV": 1.48, "direct_absorption_at_589_nm_per_μm": 42, "efficiency_of_an_ideal_solar_cell_0.5_μm_thick_by_direct_absorption_percent": 26.5}, "structure": {"cell": {"a": 7.385, "b": 13.808, "c": 7.185, "beta": 119.94}, "sites": [["Li", "4e", 0, 0.1804, 0.25], ["Ag", "4e", 0, 0.6831, 0.25], ["Br", "8f", 0.2257, 0.1889, 0.7251], ["Br", "8f", 0.2353, 0.4423, 0.7437]], "relaxed_in": "r²SCAN+rVV10", "starting_structure": "a calculated one from the Alexandria database"}, "ground_state": {"method": "r²SCAN+rVV10", "program": "dft", "energy_above_hull_meV_per_atom": 45, "magnetic_order": "none"}, "notes_on_the_results": {"notes": ["Every transition is moved up by 0.51 eV, which makes the least direct gap 1.35 eV, as in HSE06. The band gap in HSE06 is 1.14 eV, and without phonons nothing is absorbed between the two.", "The transition across r²SCAN+rVV10's least direct gap, at a point near k = (0.25, 0, −0.11), is forbidden or nearly so: its Kane energy 2|p|²/m is under 0.01 eV. The first transition at that point whose mean Kane energy is 1 eV or more lies 1.67 eV higher.", "The polarisations' onsets lie close together: their spread, from where one reaches 1 per μm to where all do, is 0.04 eV.", "Up to 8 eV, the mean ε₂, smoothed by 0.1 eV, has peaks of 17 at 1.9 eV, 4.1 at 3.5 eV and 5.3 at 7.9 eV.", "Light of 589 nm lies above the direct gap, so the index there is the real part of a complex one, which we haven't tested and which can change fast with the wavelength. The mean index doesn't rise from 656 nm to 486, where it is 2.94 and 1.46, so it has no Abbe number.", "The mean indices, the absorption, its onsets and the efficiency are from n and k averaged over the three principal polarisations, whose permittivities are the eigenvalues of the complex tensor. The electronic permittivity is the mean of those eigenvalues in the static limit, and so needn't be the mean index squared. At 589 nm the three polarisations have indices of 1.60, 1.92 and 3.01, and coefficients 4πk/λ of 3.4, 55 and 67 per μm. Where the polarisations differ much, a real film or powder can be far from their mean, depending on its grains' size and orientation. Strong transitions at lower photon energies push at least one polarisation's ε₁ near or below zero there. Local fields and those transitions' lifetimes would move and weaken that resonance, so the values at this wavelength are only rough.", "Sunlight (AM1.5G) offers 42.9 mA/cm² above the band gap of 1.14 eV, of which a film 500 nm thick on a mirror, with no reflection at its front, absorbs 34.2 by direct transitions. With only the radiative loss of a perfect absorber with that gap, a film's efficiency would be 26.5%.", "Spin–orbit coupling, which is left out, narrows the band gap by 0.09 eV, and may move the onsets by as much.", "The remaining notes are on the crystal's structure and ground state.", "At its size, the gap in r²SCAN+rVV10 is typically 20 to 40% too narrow, by our tests, and can be under half the real one."]}, "run_times": {"this_property": ["HSE06 single point with band energies (12 atoms, 45 k-points, bands at 9 k-points): 29 s on 16 vCPUs (Intel Xeon).", "r²SCAN+rVV10 single point with independent-particle optics (12 atoms, 108 k-points, 108 bands, k·p interpolation between the k-points): 28 s on 16 vCPUs (Intel Xeon).", "r²SCAN+rVV10 single point with independent-particle optics (12 atoms, 108 k-points, 1 k-point for the optics, 19 empty bands): 14 s on 16 vCPUs (Intel Xeon).", "Together these used 19 vCPU-minutes."]}}